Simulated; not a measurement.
{"formula": "In4Se5S", "space_group": "C2/m", "property": "lattice thermal conductivity", "of": {"temperature_K": 300}, "method": {"name": "harmonic phonons by finite displacements in r²SCAN+rVV10", "program": "Our DFT code for the forces and phonopy 4.13 for the interpolation, with our own scripts for the force constants and sums", "known_error": "In our tests of r²SCAN, 11 of 136 crystals with a measured structure had an imaginary mode, and in 7 crystals whose lowest mode was at 20i to 73i cm⁻¹, VASP's lay within 9 cm⁻¹ of it."}, "notes": ["The electrons are smeared by 0.15 eV, which weakens any anomaly that comes from the Fermi surface.", "In a metal an imaginary mode can depend on the functional: in our test on a compound without moments, one of about 70i cm⁻¹ in r²SCAN was a real 75 in PBEsol.", "The k-points can move a metal's low modes far: in our tests a denser mesh raised one by half in one metal, and made a large imaginary one real in another.", "Wavevectors q are in the reciprocal axes of the conventional cell."], "caution": "Some of these results are doubtful; see the notes after them.", "structure": {"cell": {"a": 16.922, "b": 3.912, "c": 7.914, "beta": 106.48}, "sites": [["In", "4i", 0.1716, 0, 0.6199], ["In", "4i", 0.4952, 0, 0.2397], ["Se", "2a", 0, 0, 0], ["Se", "4i", 0.3334, 0, 0.1505], ["Se", "4i", 0.3399, 0, 0.6305], ["S", "2c", 0, 0, 0.5]], "relaxed_in": "r²SCAN+rVV10", "starting_structure": "a calculated one from the Alexandria database"}, "values": {"conductivity_W_per_m_K": null}, "ground_state": {"method": "r²SCAN+rVV10", "program": "our DFT code", "energy_above_hull_meV_per_atom": 65, "magnetic_order": "none"}, "notes_on_the_results": {"notes": ["No conductivity was calculated, since the Boltzmann equation needs every phonon to be real.", "The imaginary modes weren't calculated again with more k-points, although too few can make one where the bands are steep.", "There are imaginary modes at 6 of the 6 wavevectors that were calculated. The lowest calculated mode is 46i cm⁻¹ at q = (1, 0, 1/2). It has 98% of its kinetic energy on Se, and moves the atoms mostly along a. Se moves furthest. So the crystal, as calculated, would distort at 0 K, unless zero-point motion prevents it. Heat can make such a structure stable, which harmonic phonons can't show.", "The remaining notes are on the crystal's structure and ground state.", "The ground state's bands, in r²SCAN+rVV10, touch or overlap only slightly, and that functional can close a real gap."]}, "run_times": {"this_property": ["Our DFT code, r²SCAN+rVV10 single point, 90 runs: from 14 s (10 atoms, 288 k-points) to 64 s (20 atoms, 144 k-points) on 16 vCPUs, summing to 70 min.", "phonopy, phonon spectrum and thermal properties from given force constants (10 atoms): 2 s on 4 vCPUs (AMD EPYC).", "phonopy, phonon density of states from given force constants (10 atoms): 1 s on 4 vCPUs (AMD EPYC).", "Together these used 19 vCPU-hours."]}}